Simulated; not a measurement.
{"formula": "Cs2PdAuBr6", "space_group": "I4/mmm", "property": "relaxed structure and formation energy", "method": {"name": "r²SCAN+rVV10", "program": "dft"}, "notes": ["A learned potential took the relaxation's first steps, and DFT finished it. No distortion of lower symmetry was looked for, except any that an order of spins or orbitals brings, so the crystal may be unstable against one.", "The values with spin–orbit coupling rest on a further run, with no atom moved. All the others leave it out.", "The hull is built from a list of measured and predicted phases of these elements, in the same method. Most of those were relaxed by a learned potential and then loosely by DFT, which in a few left the potential's cell as it was.", "In our tests the cohesive energies of 22 transition metals missed by 0.4 eV per atom on average, and a compound carries its elements' errors in proportion.", "The states at the Fermi level are averaged over about 0.1 eV.", "A label such as Br1 counts that element's sites, in the structure's order.", "The formation energy is relative to bcc Cs, fcc Pd (ferromagnetic in r²SCAN+rVV10, unlike the real metal; the moments lower that metal by about 10 meV per Pd atom), fcc Au and solid Br₂.", "Our list of phases has no other structure of this formula, so none was compared."], "caution": "Some of these results are doubtful; see the notes after them.", "values": {"formation_energy_eV_per_atom": -1.065, "energy_above_hull_meV_per_atom": 10, "cohesive_energy_eV_per_atom": 2.94, "band_gap_eV": 0.0, "states_at_fermi_level_per_eV_per_atom": 0.16, "unenhanced_sommerfeld_coefficient_mJ_per_K2_per_mol_of_atoms": 0.38, "density_g_per_cm3": 5.76, "volume_Å3_per_atom": 30.22, "magnetic_order": "none", "formation_energy_with_spin_orbit_eV_per_atom": -1.059, "band_gap_with_spin_orbit_eV": 0.0, "states_at_fermi_level_with_spin_orbit_per_eV_per_atom": 0.17, "dimensions_of_bonding": 3, "is_polar": false, "nearest_neighbours_Å": {"Pd–Br": 2.5, "Au–Br": 2.61, "Cs–Br": 3.72}, "neighbours": {"Cs": "12 Br (4 at 3.72 and 8 at 3.79 Å) [CsBr₁₂ cuboctahedron]", "Pd": "6 Br (2 at 2.50 and 4 at 2.64 Å) [PdBr₆ octahedron]", "Au": "6 Br (4 at 2.61 and 2 at 2.98 Å)", "Br1": "1 Pd at 2.50 Å, 1 Au at 2.98 Å (Pd–Br–Au 180°) and 4 Cs at 3.72 Å", "Br2": "1 Au at 2.61 Å, 1 Pd at 2.64 Å (Au–Br–Pd 180°) and 4 Cs at 3.79 Å"}, "lowest_mixture_of_other_formulas": [{"formula": "Cs2PdBr6", "space_group": "Fm-3m", "share_of_atoms": 0.9, "formation_energy_eV_per_atom": -1.194, "structure_is_from": "the Materials Project"}, {"formula": "Au", "share_of_atoms": 0.1}], "energy_above_that_mixture_meV_per_atom": 10}, "structure": {"cell": {"a": 7.426, "c": 10.96}, "sites": [["Cs", "4d", 0, 0.5, 0.25], ["Pd", "2a", 0, 0, 0], ["Au", "2b", 0, 0, 0.5], ["Br", "4e", 0, 0, 0.2281], ["Br", "8h", 0.2518, 0.2518, 0]], "relaxed_in": "r²SCAN+rVV10", "before_relaxation": {"source": "a calculated one, made by putting other elements into a structure from the Materials Project or the Crystallography Open Database and relaxing it with the learned potential PET-OMat", "space_group": "I4/mmm", "cell": {"a": 7.551, "c": 11.596}, "sites": [["Cs", "4d", 0, 0.5, 0.25], ["Pd", "2a", 0, 0, 0], ["Au", "2b", 0, 0, 0.5], ["Br", "4e", 0, 0, 0.2143], ["Br", "8h", 0.2576, 0.2576, 0]]}}, "notes_on_the_results": {"notes": ["Through its 6 Br, Pd shares corners with 6 Au. Through its 6 Br, Au shares corners with 6 Pd. That count leaves out Cs.", "No lower state came from starting with parallel or opposed spins.", "In our runs, under 1% of the halogen-rich crystals that began from a measured structure were metals without moments. So the real crystal may distort, split its valences or take moments, and have a gap, though HSE06 seldom opened one in such a metal's own structure."], "on_the_method": {"known_error": "On compounds with a large volume per atom in our tests, it missed measured formation enthalpies by 0.06 eV per atom and volumes by 1.7% on average. Its competing phases and elements may have used any of our builds. Put on one zero, their energies agreed within 0.13 meV per atom in nine of ten, but about one magnetic run in fifty ended in another state."}}, "run_times": {"relaxation_and_ground_state": ["The learned potential PET-MAD, first guess at the structure, which DFT may not use (10 atoms): 9 s on 4 vCPUs (AMD EPYC).", "r²SCAN+rVV10 single point, 10 runs: from 5 s (10 atoms, 4×4×4 k-mesh, light settings) to 31 s (20 atoms, 32 k-points, spin-polarised, light settings) on 4 vCPUs, summing to 2.7 min.", "r²SCAN+rVV10 single point, 2 runs (20 atoms, 32 k-points, spin-polarised, light settings): 3 s each on one H100 GPU.", "r²SCAN+rVV10 single point, 2 runs (20 atoms, 32 k-points, spin-polarised, light settings): 11 s each on 16 vCPUs.", "r²SCAN+rVV10 relaxation (10 atoms, 5×5×5 k-mesh, 7 steps): 14 s on 4 vCPUs (Intel Xeon 6975P-C).", "r²SCAN+rVV10 single point with band energies (10 atoms, 144 k-points, bands at 94 k-points): 24 s on 4 vCPUs (Intel Xeon 6975P-C).", "r²SCAN+rVV10 single point with density of states (10 atoms, 75 k-points, 600-point k-mesh for the density of states): 15 s on 4 vCPUs (Intel Xeon 6975P-C).", "r²SCAN+rVV10+SOC single point with density of states (10 atoms, 75 k-points, 600-point k-mesh for the density of states): 17 s on 16 vCPUs (AMD EPYC).", "Together these used 25 vCPU-minutes and 6 s of an H100."]}}